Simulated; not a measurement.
{"step": "CNH2* → NH2* + C*", "face": "β-Mo₂N(001)", "about": "Part of a network of reactions for the thermal atomic layer deposition of Mo2N on itself. The slab was cut from the crystal at rev-vdW-DF2's lattice (a = 4.244, c = 7.987 Å), and is 10.3 Å thick, with its lowest 67% of atoms held and Mo and N outermost. In rev-vdW-DF2 it had the lowest surface energy of 12 endings with the film's own formula, of 8 low-index faces that aren't polar, each in its smallest cell. In rev-vdW-DF2's tests of this slab with Cl, CO and an adatom, a finer k-mesh than the energies' moved an energy of adsorption by up to 0.03 eV (1.3%), a wider cell (where the site was the same) by 0.01 eV (0.4%), and more held layers by 0.01 eV (0.6%), where the percentages are of those energies' mean size. In rev-vdW-DF2 3.5% of the bulk crystal's phonon modes are imaginary, down to 125i cm⁻¹, so it may distort, though this slab didn't. By that functional's static energies this ending would take up more N wherever the film is stable, so a lone fragment here binds to a face that would probably be partly covered. Vibrations are taken on a rigid slab, so by the reduced mass the stretch of a bond to one of its N, other than H's, can be a quarter or more too low. The film is taken to be this form of the crystal, though it may grow in another, or be amorphous.", "method": "Plane-wave PAW DFT in our DFT code. rev-vdW-DF2 made the structures and vibrations, from starts that learned potentials proposed, and r²SCAN+rVV10, optB88-vdW and RPBE are single points on those structures. optB88-vdW is close kin to rev-vdW-DF2, so their agreement shows little, and RPBE has no dispersion, so it binds large fragments too weakly. A star marks what is adsorbed. Each fragment is alone in its cell on a clean face, where a film that grows is crowded and rough. Energies are electronic, with no zero-point energy unless they say so. The slab is Mo72N36, with its lowest 72 atoms held, in a cell of 1.08 nm² by 25 Å, with a dipole correction. Its k-mesh is 2×2 shifted for structures and 3×3 shifted for energies, which are extrapolated from a Gaussian smearing of 0.2 eV. Each energy had a search for lower electronic states. rev-vdW-DF2's also tested for a magnet, and the other methods have spin only where it found one. Wavenumbers are with the slab held still, so by the reduced mass the stretch of a bond to one of its atoms is too low, by up to about half where that atom is much the lighter. Reactants and products are each at their lowest found, and apart, from runs that aren't among those timed here. Atoms count as bonded within 1.22 times the sum of their covalent radii plus 0.1 Å, and hollows of different stacking aren't told apart.", "search": "The learned potential PET-MAD began 18 scans and 40 guesses with the bonds half made, and refined the lowest, which it also tried at 24 other places. Another learned potential climbed from 32 copies of the lowest tops. DFT tried 2 of the lowest paths, and a lower one may exist. Moves between sites and conformers are taken to be faster than the step. One calculator jumped between all these structures, which is the likely cause of any warning on its trajectory's energy.", "known_errors": ["Against 15 barriers of small molecules on Ru, Rh, Ir and NiAl, derived from measurements (three are those of functionals that match molecular beams, one of them RPBE), the mean absolute error was 0.41 eV (46% of the mean size) in rev-vdW-DF2, 0.50 (55%) in r²SCAN+rVV10, 0.35 (39%) in optB88-vdW and 0.16 (18%) in RPBE. On average rev-vdW-DF2 put the 7 from the gas 0.56 eV (77%) too low, the 5 splittings on the surface 0.29 eV (31%) too low and the 3 recombinations 0.28 eV (22%) too high. In rev-vdW-DF2, 29 differences between them of over 0.2 eV (0.87 on average) were 58% off, and 86% had the right sign. So rev-vdW-DF2 missed our pass mark (0.2 eV and 25%, with differences under 50% off and 85% right in sign). RPBE met it. Trends between faces are barely tested. No measured case had a halogen, a precursor or a large ligand, or was on Mo or a silicide.", "A random 162 steps were searched again on PET-MAD alone, about three times as hard and from another seed. In rev-vdW-DF2 its top was over 0.1 eV lower (about 14% of a typical barrier) in 24, and that much higher in 11. Only 10 of the lower ones were converged saddles that lead to the products, and those were at most 0.5 eV lower.", "As a test of the program alone, VASP made r²SCAN+rVV10 single points on the same structures for 1099 steps of smaller fragments without spin. Its barriers differed from our DFT code's by a mean 0.004 eV (0.6% of their mean size), and by at most 0.03."], "outcome": "The top is a saddle that was converged on DFT's forces, with a negative curvature along its mode. DFT relaxations from its two sides gave the structures before and after it. Those could stop at 0.05 eV/Å, so either may be a shelf and no true minimum.", "top_above_the_reactants_eV": {"rev-vdW-DF2": 0.59, "r²SCAN+rVV10": 0.59, "optB88-vdW": 0.57, "RPBE": 0.56, "range": "0.03 eV, 5% of their mean size (0.02 eV without RPBE)"}, "reaction_energy_eV": {"rev-vdW-DF2": -0.89, "r²SCAN+rVV10": -0.96, "optB88-vdW": -0.92, "RPBE": -0.81, "range": "0.15 eV, 17% of their mean size (0.07 eV without RPBE)", "signs": "agree"}, "rates": {"about": "By transition-state theory, at kT/h over the highest in free energy of the top and the two sides, with no tunnelling, diffusion or count of equivalent paths. Where two fragments meet, a constant is per site, and is to be multiplied by both coverages. The adsorbate's atoms vibrate harmonically on a rigid slab, with imaginary modes and those under 50 cm⁻¹ raised to that, which understates the entropy of what is loosely bound.", "°C": [200, 300, 400], "forward": {"rev-vdW-DF2_zero_point_change_to_the_top_eV": -0.09, "rev-vdW-DF2_prefactor_over_the_top_at_300_°C_per_s": "1.5e+13", "log10_rate_constant_per_s": {"rev-vdW-DF2": [7.8, 8.8, 9.5], "r²SCAN+rVV10": [7.8, 8.8, 9.5], "optB88-vdW": [8.0, 8.9, 9.6], "RPBE": [8.1, 9.0, 9.7], "range": [0.3, 0.2, 0.2], "range_without_RPBE": [0.2, 0.1, 0.1]}}, "backward": {"rev-vdW-DF2_zero_point_change_to_the_top_eV": -0.04, "rev-vdW-DF2_prefactor_over_the_top_at_300_°C_per_s": "1.1e+13", "log10_rate_constant_per_s": {"rev-vdW-DF2": [-2.3, 0.5, 2.4], "r²SCAN+rVV10": [-3.0, -0.2, 1.9], "optB88-vdW": [-2.4, 0.3, 2.3], "RPBE": [-1.2, 1.4, 3.1], "range": [1.8, 1.6, 1.2], "range_without_RPBE": [0.7, 0.7, 0.5]}}}, "in_rev-vdW-DF2": {"apart": {"CNH2*": "C to 4 Mo; N to 1 Mo", "C*": "C to 5 Mo", "NH2*": "N to 2 Mo"}, "along_the_path": {"before": {"eV_against_the_top_on_the_structures_mesh": -0.59, "parting_C1–N2_Å": 1.46, "bonded": "C to 4 Mo; N to 1 Mo"}, "top": {"eV_against_the_top_on_the_structures_mesh": 0.0, "parting_C1–N2_Å": 2.0, "bonded": "C to 5 Mo; N to 1 Mo"}, "after": {"eV_against_the_top_on_the_structures_mesh": -0.96, "parting_C1–N2_Å": 3.22, "bonded": "C to 5 Mo; N to 1 Mo"}}, "at_the_top": {"bonds_to_the_slab_Å": {"C1–Mo(s)": [2.12, 2.12, 2.15, 2.2, 2.62], "N2–Mo(s)": [2.12]}, "own_bonds_Å": {"N2–H3": 1.02, "N2–H4": 1.02}, "bader_charge_e": -1.26, "bader_charges_e": {"C1": -0.97, "N2": -1.01, "H3": 0.36, "H4": 0.36}, "work_function_eV": {"clean": 4.15, "with_it": 3.94}, "d_band_centre_of_the_bonded_atoms_when_clean_eV": -0.33, "largest_move_of_a_slab_atom_Å": 0.15, "wavenumbers_cm-1": "420i 194 265 419 472 476 513 593 666 1470 3390 3511", "structure_Å": "C1 0.00 0.00 0.48; N2 1.07 1.05 1.81; H3 0.44 1.62 2.38; H4 1.64 0.43 2.38; Mo(s) -0.06 -0.05 -2.14; Mo(s) 1.44 1.43 -0.24; Mo(s) -1.48 -1.46 -0.23; Mo(s) 1.34 -1.47 -0.25; Mo(s) -1.46 1.35 -0.25"}}, "run_times": ["a search for a fragment's poses with the learned potential PET-MAD (112 atoms): 201 s on 16 vCPUs (AMD EPYC).", "a search for a step's saddles with the learned potential PET-MAD (112 atoms): 1,345 s on 16 vCPUs (Intel Xeon).", "rev-vdW-DF2 search for a saddle and its ends in our DFT code, with the learned potential PET-MAD choosing the steps (112 atoms): 1,835 s on 16 vCPUs (Intel Xeon).", "rev-vdW-DF2 relaxation of a slab in our DFT code (108 atoms): 56 s on 16 vCPUs (AMD EPYC).", "rev-vdW-DF2 single point on a slab in our DFT code, with a search for lower electronic states, 3 runs (108 to 112 atoms): 35 to 790 s each on 16 vCPUs (AMD EPYC, Intel Xeon).", "r²SCAN+rVV10 single point on a slab in our DFT code, with a search for lower electronic states, 2 runs (108 to 112 atoms): 216 to 332 s each on 16 vCPUs (AMD EPYC, Intel Xeon).", "optB88-vdW single point on a slab in our DFT code, with a search for lower electronic states, 2 runs (108 to 112 atoms): 165 to 247 s each on 16 vCPUs (Intel Xeon).", "RPBE single point on a slab in our DFT code, with a search for lower electronic states, 2 runs (108 to 112 atoms): 93 to 180 s each on 16 vCPUs (Intel Xeon).", "searches for saddles and their ends with a learned potential, and not DFT (112 atoms): 26 s on one shared H100.", "rev-vdW-DF2 force constants of an adsorbate by finite differences in our DFT code (112 atoms): 602 s on 16 vCPUs (Intel Xeon)."]}